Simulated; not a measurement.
{"formula": "KHgInCl6", "space_group": "P-31c", "property": "refractive index and optical absorption", "method": {"name": "r²SCAN+rVV10 by independent particles, moved to HSE06's gap, without excitons, local fields, phonons or spin–orbit coupling", "program": "dft", "known_error": "In our tests on 54 crystals with direct gaps over 1.2 eV, it missed the refractive index measured below the gap by 3% on average, while Abbe numbers were about a quarter too high, and absorption near the edge was often only half the measured."}, "notes": ["If p, d or f levels of Hg form a band edge, spin–orbit coupling mixes them, which can brighten a weak or forbidden transition, though not one that parity forbids, and can shrink the spread between polarisations.", "The onsets rest on HSE06's gap, which is too narrow in such halides, and leave out excitons, which lower a real edge and so take back part of that error. In our tests on five, that gap lay from 1.5 eV under the measured edge of absorption to 0.3 above it.", "The remaining notes are on the crystal's structure and ground state.", "The gap of a halide in r²SCAN+rVV10 is typically 25 to 35% too narrow, by our tests."], "structure": {"cell": {"a": 6.745, "c": 13.17}, "sites": [["K", "2b", 0, 0, 0], ["Hg", "2c", "1/3", "2/3", 0.25], ["In", "2d", "2/3", "1/3", 0.25], ["Cl", "12i", 0.0162, 0.377, 0.6376]], "relaxed_in": "r²SCAN+rVV10", "starting_structure": "a calculated one from the Alexandria database"}, "values": {"refractive_index_at_long_wavelengths": 1.77, "electronic_permittivity": 3.13, "refractive_index_at_589_nm": 1.81, "refractive_index_at_589_nm_by_polarisation": {"across c": 1.81, "along c": 1.79}, "birefringence_at_long_wavelengths": 0.024, "birefringence_at_589_nm": 0.027, "abbe_number": 30, "onset_of_direct_absorption_at_1_per_μm_eV": 4.6, "onset_above_band_gap_eV": 0.41, "onset_of_direct_absorption_at_10_per_μm_eV": 5.16, "direct_absorption_at_589_nm_per_μm": 0, "efficiency_of_an_ideal_solar_cell_0.5_μm_thick_by_direct_absorption_percent": 0.0}, "ground_state": {"method": "r²SCAN+rVV10", "program": "dft", "energy_above_hull_meV_per_atom": 16, "magnetic_order": "none"}, "notes_on_the_results": {"notes": ["Every transition is moved up by 0.84 eV, which makes the least direct gap 4.19 eV, as in HSE06. That is also its band gap, to within 0.02 eV.", "The transition across r²SCAN+rVV10's least direct gap, at Γ, is weak: its Kane energy 2|p|²/m is 0.12 eV, as a mean over polarisations (0.18 across c and 0.00 along c). That is summed over the 2 transitions within about 0.03 eV of the lowest. The first transition at that point whose mean Kane energy is 1 eV or more lies 0.61 eV higher.", "Direct absorption that is under 1 per μm, but can still matter in a thick piece, begins at the least direct gap of 4.19 eV.", "Some polarisation reaches 1 per μm at 4.53 eV, and at 4.81 eV all of them do, a spread of 0.28 eV. By axis, it is first reached at 4.53 eV across c and 4.81 eV along c. In between, the strongest absorption falls back to 1.4 per μm, at 4.78 eV.", "Up to 11 eV, the mean ε₂, smoothed by 0.1 eV, has peaks of 3.2 at 6.7 eV, 1.0 at 7.2 eV, 3.8 at 7.8 eV and 4.1 at 9.6 eV."]}, "run_times": {"this_property": ["HSE06 single point with band energies (18 atoms, 12 k-points, bands at 4 k-points): 47 s on 16 vCPUs (Intel Xeon).", "r²SCAN+rVV10 single point with independent-particle optics (18 atoms, 48 k-points, 176 bands, k·p interpolation between the k-points): 1.9 min on 4 vCPUs (Intel Xeon).", "r²SCAN+rVV10 single point with independent-particle optics (18 atoms, 48 k-points, 1 k-point for the optics, 39 empty bands): 67 s on 4 vCPUs (Intel Xeon).", "Together these used 24 vCPU-minutes."]}}